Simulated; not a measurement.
{"formula": "BrCl", "space_group": "Cmcm", "property": "lattice thermal conductivity", "of": {"temperature_K": 300}, "method": {"name": "the phonons' Boltzmann equation by relaxation times, with three-phonon and isotope scattering, and wave-like tunnelling between branches, on forces from r²SCAN+rVV10", "program": "The DFT code and phono3py 4.13, with our own scripts for the force constants", "known_error": "In our tests near 300 K, some in PBEsol, crystals that were too anharmonic for this method or had imaginary modes came out at 0.3 to 4 times the measured value."}, "notes": ["Br and Cl are ordered here on sites with like surroundings, over which a real sample may mix them at random. The conductivity is the ordered model's. Scattering by disorder is left out, so the disordered alloy's may be several times lower, above all where it mixes unlike masses.", "Wavevectors q are in the reciprocal axes of the conventional cell.", "The remaining notes are on the crystal's structure and ground state.", "The gap of a halide in r²SCAN+rVV10 is typically 25 to 35% too narrow, by our tests."], "caution": "Some of these results are doubtful; see the notes after them.", "structure": {"cell": {"a": 6.391, "b": 4.568, "c": 7.703}, "sites": [["Br", "4a", 0, 0, 0], ["Cl", "4c", 0, 0.3131, 0.25]], "relaxed_in": "r²SCAN+rVV10", "starting_structure": "a calculated one from the Materials Project"}, "values": {"conductivity_W_per_m_K": null}, "ground_state": {"method": "r²SCAN+rVV10", "program": "dft", "energy_above_hull_meV_per_atom": 0, "magnetic_order": "none"}, "notes_on_the_results": {"notes": ["The conductivity isn't settled, since the fitted force constants give imaginary phonons, among them a long sound wave of 12i cm⁻¹ at q = (0, 3/17, 0) (in the Brillouin zone of Cmcm), with 92% of its kinetic energy on Br, so the crystal may be unstable at 0 K in this method, though the error from the fit or the k-points can be as large in a soft mode.", "With the imaginary modes simply left out, phono3py gives 1.7 W/(m K) at 300 K, as a mean over directions, with principal values from 0.47 to 4.1. That is by relaxation times and tunnelling, and without four-phonon scattering. It may be far off, and counts as no value. In our test in DFT, five real crystals with modes of up to 110i cm⁻¹ came out at 0.3 to 1.9 times their measured conductivities.", "A separate calculation of its harmonic spectrum, by frozen waves, found no imaginary mode at its own wavevectors.", "The remaining notes are on the crystal's structure and ground state.", "The crystal's relaxation began in space group Cmc2_1 with 4 atoms in the primitive cell, and ended within 0.03 Å of the higher symmetry of space group Cmcm."]}, "run_times": {"this_property": ["Drawing of randomly displaced supercells: 1 s on 4 vCPUs (AMD EPYC).", "r²SCAN+rVV10 single point, 74 runs: from 6 s (32 atoms, 2×2×2 k-mesh) to 15 s (32 atoms, 3×3×3 k-mesh) on 16 vCPUs (AMD EPYC), summing to 9.6 min.", "r²SCAN+rVV10 single point, 58 runs: from 9 s (16 atoms, 18 k-points) to 24 s (28 atoms, 2×2×2 k-mesh) on 4 vCPUs (AMD EPYC), summing to 13 min.", "r²SCAN DFPT permittivity and Born charges with their ground state (4 atoms, 144 k-points, further k-points of its own for the field's response): 16 s on 4 vCPUs (AMD EPYC).", "phono3py, harmonic phonons, after a fit of force constants to given forces (4 atoms, 3,978 q-points): 8 s on 16 vCPUs (Intel Xeon).", "phono3py, phonon Boltzmann transport by relaxation times with three-phonon scattering, after a fit of force constants to given forces (4 atoms, 3,978 q-points): 5.1 min on 16 vCPUs (AMD EPYC).", "Together these used 4.9 vCPU-hours."]}}